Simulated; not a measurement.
{"formula": "YGaCl4", "space_group": "C2/c", "property": "effective masses", "method": {"name": "r²SCAN+rVV10 without spin–orbit coupling or phonons, as the bare bands' conductivity masses, averaged over each edge's carriers at 300 K", "program": "The DFT code and BoltzTraP2 26.3.1", "known_error": "We have no test on bands as narrow as its holes', whose masses depend strongly on the functional, and whose real carriers often hop as small polarons, while in our tests the electrons' masses of 12 semiconductors were 8% off HSE06's."}, "notes": ["A carrier's mass is the harmonic mean over directions.", "The distance to the next band is the least at one k-point, among the states within 0.1 eV of the edge.", "Coordinates of k are in the reciprocal axes of the conventional cell.", "The remaining notes are on the crystal's structure and ground state.", "The gap of a halide in r²SCAN+rVV10 is typically 25 to 35% too narrow, by our tests."], "structure": {"cell": {"a": 15.795, "b": 6.425, "c": 7.034, "beta": 106.92}, "sites": [["Y", "4c", 0.25, 0.25, 0], ["Ga", "4e", 0, 0.2278, 0.25], ["Cl", "8f", 0.0944, 0.0924, 0.9613], ["Cl", "8f", 0.1893, 0.4144, 0.6394]], "relaxed_in": "r²SCAN+rVV10", "starting_structure": "a calculated one from the Alexandria database"}, "values": {"electron_mass_mₑ": 1.5, "electron_masses_by_direction_mₑ": {"along b": 1.0, "at 6° from the normal to the ab plane": 1.4, "at 6° from a": 2.8}, "electron_density_of_states_mass_mₑ": 2.2, "effective_density_of_conduction_states_at_300_K_per_cm3": 8.4e+19, "conduction_bottom_at": "zone-boundary point k = (0.5, 0.5, −0.5)", "distance_to_the_next_conduction_band_eV": 0.0, "hole_mass_mₑ": 4.6, "hole_masses_by_direction_mₑ": {"at 11° from c": 1.8, "at 11° from the normal to the bc plane": 13, "along b": 35}, "hole_density_of_states_mass_mₑ": 6.0, "effective_density_of_valence_states_at_300_K_per_cm3": 3.7e+20, "valence_top_at": "Γ", "distance_to_the_next_valence_band_eV": 0.5}, "ground_state": {"method": "r²SCAN+rVV10", "program": "dft", "energy_above_hull_meV_per_atom": 80, "magnetic_order": "none"}, "run_times": {"this_property": ["r²SCAN+rVV10 single point with band energies, 5 runs (12 atoms, 36 k-points): from 11 s (bands at 58 k-points) to 29 s (bands at 320 k-points) on 16 vCPUs (Intel Xeon), summing to 88 s.", "BoltzTraP2, band interpolation and Boltzmann transport (12 atoms, 6 bands, 575 irreducible k-points): 5 s on 4 vCPUs (Intel Xeon).", "Together these used 24 vCPU-minutes."]}}